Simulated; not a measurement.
{"property": "capture of carriers at a defect's level", "host": "rhombohedral LaAlO₃", "formula": "LaAlO3", "space_group": "R-3c", "defect": "a vacancy of Al", "symbol": "v_Al", "level": "(+1/0)", "series": ["Capture at the levels of v_Al in rhombohedral LaAlO₃", "Capture at the (+1/0) level of v_Al in rhombohedral LaAlO₃, alone and with a neighbouring defect", "Capture at the (+1/0) level of defects on a site of Al in rhombohedral LaAlO₃", "Capture at the (+1/0) level of a vacancy on a cation's site, in several hosts"], "method": "Every value is calculated by DFT, and not measured, in our plane-wave PAW DFT code. Each is under its method's name: the screened hybrid HSE06; DD-r²SCAN, which is r²SCAN with a share of 1/ε∞ = 0.226 of unscreened exact exchange; the middle-range hybrid HISS; or plain r²SCAN, whose gap is too narrow. The cell has 160 sites, on r²SCAN's lattice, with one mean-value k-point and smooth cutoffs centred on 510 eV (HSE06 and HISS) and 540 eV (DD-r²SCAN and r²SCAN). Each charge's start came from a search of many sites, shapes and spins in r²SCAN and HSE06, on an earlier build. HSE06 relaxed those starts. To find two states that a downhill path joins, one charge's structure is then given the other charge and relaxed. Each method relaxed both states at those spins, and followed each along the line through the minima, with closed shells kept unpolarised. Lower electronic states were searched for at both minima's structures, and not at the other points. The points take a looser SCF tolerance than the default, which moved a test's energy by under 0.2 meV. Where the carrier leaves its orbital on the defect, the difference of the two curves is extended as a straight line. Levels have Kumagai and Oba's correction (Phys. Rev. B 89, 195205), and count from that method's own band edges. The ions beyond the cell are added, as a second vibration that a point charge displaces, to the relaxation energies, Huang–Rhys factors, light, barriers and cross-sections. Cross-sections follow Alkauskas, Yan and Van de Walle (Phys. Rev. B 90, 075202), on each method's anharmonic curves. All take HSE06's electron–phonon coupling with the bands within 26 meV of the edge, uncorrected for the cell's charge, and a point charge's Sommerfeld factor at HSE06's harmonic mean mass. That analysis is by our own code. There is no spin–orbit coupling, dispersion term, vibrational entropy or narrowing of the gap by vibrations.", "lab_check": {"result": "This kind missed most of the marks that were set before it was compared with measurements. Only its levels passed. The figures are HSE06's, mostly for Si, Ge and GaN, and no gate oxide or silicon nitride was checked.", "levels": "Passed in HSE06 and DD-r²SCAN, and missed in the other two. 55 of 57 were found, and missed by 0.13 eV on average (10% of the gap), and by up to 0.67. DD-r²SCAN's missed by 0.13, HISS's by 0.18 and r²SCAN's by 0.28. Differences within a host missed by 0.14 eV, which is 90% of their mean size, though those over 0.2 eV had the right sign in 93% of pairs. The only three in oxides (Ga₂O₃ and ZnO) were all about 0.4 eV too shallow (34 to 71% of their depth). HSE06's gaps of GaN and AlN are 8% too narrow, and the other hybrids' 5 to 16% too wide. Oxides' gaps may be further off.", "relaxation_energies": "Missed. 20 were too large by 0.17 eV on average (53% of the measured mean), as an offset and not a factor, and the other hybrids' were larger still. In GaN about 0.07 eV of that comes from how the measured ones are defined. Changes within a host were good to 28%, and those over 0.1 eV had the right sign in 96% of pairs. Ten phonon energies were 37% too low, largely as they leave out the ions beyond the cell.", "light": "Missed. All 16 energies were too low, by 0.45 eV on average (17%; DD-r²SCAN's missed by 12% and HISS's by 11%) and by up to 1.3 in ZnO, though changes over 0.2 eV within a host all had the right sign. Ten widths in GaN were within 11% on average, but their order was unreliable.", "cross_sections": "Missed badly. 30 of 44 got a value. The 16 that release under three times their relaxation energy were off by a median factor of 10, and by up to 10⁵. The other 14 were off by a median factor of about 6,000, and by up to 10¹⁰ or more, nearly all too low, as were all 7 at attractive centres.", "barriers": "Missed. The cross-sections' own had a value for only 11, which missed by 0.02 eV on average, or as much as their size. Of the 16 classical barriers on the curves, 8 were under 0.1 eV, and the rest were 0.12 to 2.3 eV. So a high barrier or a small cross-section here doesn't show that the real capture is slow."}, "known_error": "A random sample, of 69 levels of 25 defects, was repeated in HSE06 in a cell about twice as large, at one k-point. In gaps over 2 eV the levels moved by 0.3% of the gap on average, the relaxation energies by 1.5% of their mean and the barriers by 5% of theirs. In narrower gaps those were 1.3%, 7% and 27%, the last mostly in a few cases. Cross-sections typically moved under twofold, but at worst by over 10⁵ (in Ge). By the later, fuller set of those repeats, about one in nine distances between the minima, and one in seven Huang–Rhys factors, moved by 10% or more. Searching 26 crossings in all coordinates changed their barriers by about 20% of their mean, and lowered 5 by over 0.1 eV. In a small cell, VASP's HSE06 repeated 172 sums of the two relaxation energies to 0.3% of their mean in the wider gaps, and to 0.5% in the narrower. In one more it ended in another electronic state, and was 55% higher. A barrier that rests on an extended curve is rough. Searching 61 defects again, with three times the random moves, found a lower state at 7 of their 183 stable charges (4%).", "definitions": "Q is the mass-weighted distance along the straight line from the higher charge's minimum (x = 0) to the lower's (x = 1). A charge's relaxation energy is its energy at the other's structure above its own minimum. Its phonon energy is from the cell's curvature along Q about that minimum, and its Huang–Rhys factor counts the phonons in its relaxation. A barrier on the curves is the least classical energy at which the two states meet, with the carrier at its band's edge. Tunnelling or a crossing off the line can make a real activation energy far lower, and a repulsive centre's field adds to it. Marcus's is (released − λ)²/4λ, for the mean relaxation energy λ, where the two are within twofold. A capture is inverted if it releases more than the final charge's relaxation energy. Light's energies are vertical ones, between the level and that band's edge. They're given where they lie in the gap and both charges keep the carrier on the defect, and don't show that it glows. A width is at half height, for a Gaussian. It takes one vibration along the line for all those in the cell, and so is narrower than they would give wherever soft and stiff ones both take part. A cross-section is for direct capture by many phonons alone, into one final structure, and is the coefficient over √(3kT/m), with the density-of-states mass. It leaves out capture through excited or hydrogen-like states, other vibrations, Auger capture and light, so a real one can be far larger. The carrier is taken to be in its band, though many oxides trap holes by themselves. A host's atom between the sites, with an empty site beside it, has sometimes just swung aside by about 1 Å, with its bonds whole. A small v is a vacancy.", "notes_with_values_in_HSE06_unless_they_name_another_method": ["Some of these results are doubtful; see the notes after them."], "band_gap_eV": {"HSE06": 5.47, "DD-r²SCAN": 6.24, "HISS": 6.16, "r²SCAN": 4.39}, "level_above_valence_band_eV": {"HSE06": 0.75, "DD-r²SCAN": 1.2, "HISS": 1.19, "r²SCAN": 0.12}, "distance_between_the_minima_u½Å": {"HSE06": 3.79, "DD-r²SCAN": 3.83, "HISS": 4.0, "r²SCAN": 2.99}, "longest_move_of_an_atom_Å": {"HSE06": 0.32, "DD-r²SCAN": 0.31, "HISS": 0.31, "r²SCAN": 0.22}, "part_of_each_relaxation_energy_from_ions_beyond_the_cell_eV": 0.33, "states": [{"charge": 1, "net_spin_μB": 2, "structure_in_HSE06": "A 6-fold site of Al is empty. Of the host's other atoms, these have drawn together: O–O from 2.70 to 1.30 Å. Of the host's other atoms, these have drawn apart: Al–O from 1.90 to 2.50 Å and Al–O from 1.90 to 2.69 Å.", "relaxation_is_a_rough_one_from_an_extended_curve_in": "r²SCAN", "relaxation_energy_eV": {"HSE06": 0.96, "DD-r²SCAN": 1.12, "HISS": 1.34, "r²SCAN": 0.76}, "phonon_energy_meV": {"HSE06": 24, "DD-r²SCAN": 25, "HISS": 25, "r²SCAN": 17}, "Huang_Rhys_factor": {"HSE06": 31.0, "DD-r²SCAN": 36.0, "HISS": 45.0, "r²SCAN": 29.0}}, {"charge": 0, "net_spin_μB": 1, "structure_in_HSE06": "A 6-fold site of Al is empty. Of the host's other atoms, these have drawn together: O–O from 2.70 to 1.30 Å. Of the host's other atoms, these have drawn apart: Al–O from 1.90 to 2.58 Å and Al–O from 1.90 to 2.58 Å.", "relaxation_energy_eV": {"HSE06": 1.56, "DD-r²SCAN": 1.6, "HISS": 1.66, "r²SCAN": 0.98}, "phonon_energy_meV": {"HSE06": 28, "DD-r²SCAN": 28, "HISS": 27, "r²SCAN": 27}, "Huang_Rhys_factor": {"HSE06": 49.0, "DD-r²SCAN": 50.0, "HISS": 53.0, "r²SCAN": 29.0}}], "electron_capture": {"reaction": "v_Al(+1) + e⁻ → v_Al(0)", "centre": "attractive", "energy_released_eV": {"HSE06": 4.72, "DD-r²SCAN": 5.04, "HISS": 4.97, "r²SCAN": 4.27}, "barrier_rests_on_an_extended_curve_in": "HSE06, DD-r²SCAN, HISS and r²SCAN", "barrier_on_the_curves_eV": {"r²SCAN": "over 2.5"}, "Marcus's_barrier_eV": {"HSE06": 2.37, "DD-r²SCAN": 2.49, "HISS": 2.01, "r²SCAN": "over 2.5"}, "emitted_light_eV": {"HSE06": 3.16, "DD-r²SCAN": 3.45, "HISS": 3.31, "r²SCAN": 3.3}, "its_width_at_0_K_eV": {"HSE06": 0.57, "DD-r²SCAN": 0.58, "HISS": 0.59, "r²SCAN": 0.48}, "absorbed_light_that_frees_the_carrier_eV": {"DD-r²SCAN": 6.17}, "doubts_on_the_cross_section": "In HSE06 the capture releases over three times its relaxation energy, where one vibration gives far too little, and other routes usually take over. An attractive centre often captures much faster through its hydrogen-like states.", "direct_multiphonon_cross_section_at_300_K_cm²": {"HSE06": "under 1e-24", "DD-r²SCAN": "under 1e-24", "HISS": "under 1e-24", "r²SCAN": "under 1e-24"}, "in_HSE06": {"coupling_eV_per_u½Å": 0.033, "coupling_taken_at": "v_Al(+1)", "Sommerfeld_factor_at_300_K": 4.6}}, "hole_capture": {"reaction": "v_Al(0) + h⁺ → v_Al(+1)", "centre": "neutral", "energy_released_eV": {"HSE06": 0.75, "DD-r²SCAN": 1.2, "HISS": 1.19, "r²SCAN": 0.12}, "barrier_rests_on_an_extended_curve_in": "HSE06, DD-r²SCAN, HISS and r²SCAN", "barrier_on_the_curves_eV": {"HSE06": 0.04, "DD-r²SCAN": 0.0, "HISS": 0.01}, "Marcus's_barrier_eV": {"HSE06": 0.05, "DD-r²SCAN": 0.0, "HISS": 0.02, "r²SCAN": 0.16}, "emitted_light_eV": {"DD-r²SCAN": 0.08}, "absorbed_light_that_frees_the_carrier_eV": {"HSE06": 2.3, "DD-r²SCAN": 2.8, "HISS": 2.85, "r²SCAN": 1.09}, "no_cross_section": "No usable electron–phonon coupling was obtained."}, "agreement_between_methods": {"the_level_lies": {"in the gap's lower half": "HSE06, DD-r²SCAN, HISS and r²SCAN"}, "the_lower_barrier_on_the_curves_is": {"the hole's": "HSE06, DD-r²SCAN, HISS and r²SCAN"}, "the_electron's_capture_is": {"inverted": "HSE06, DD-r²SCAN, HISS and r²SCAN"}, "the_hole's_capture_is": {"not inverted": "HSE06, HISS and r²SCAN", "inverted": "DD-r²SCAN"}, "range_of_λ_among_the_hybrids_as_percent_of_its_mean": 17}, "atoms_in_HSE06": {"orbital_that_takes_the_carrier": "By Löwdin's projections at x = 0.5 and one k-point, which can make like atoms differ, it has 51% on O6 (mostly p) and 22% on O10 (mostly p), and 7% on the half of the atoms that is furthest from the defect.", "bonds_and_near_distances_that_change_most_Å_from_+1_to_0": ["O6–La6 3.052 → 2.637", "O6–O10 2.27 → 2.65", "O6–La1 2.982 → 2.676", "O6–O3 3.109 → 2.922", "La7–O12 2.727 → 2.899", "La6–O11 2.608 → 2.751", "O6–La5 2.497 → 2.639", "O7–La8 2.884 → 2.759", "O4–O1 3.373 → 3.455", "O6–O5 4.323 → 4.248"], "shortest_distances_between_a_vacancy's_neighbours_Å": ["O–O 1.30 → 1.30 (2.70 in the perfect crystal)", "O–O 2.55 → 2.60 (2.68 in the perfect crystal)", "O–O 2.56 → 2.60 (2.68 in the perfect crystal)", "O–O 2.64 → 2.64 (2.70 in the perfect crystal)", "O–O 2.64 → 2.64 (2.70 in the perfect crystal)", "O–O 2.82 → 2.83 (2.68 in the perfect crystal)"], "columns": "atom | place at x = 0, in Å from the defect's middle | move to x = 1, in Å | moments at x = 0 and 1, in μB | Bader charges likewise", "nearest_atoms": ["O1 | 0.54 0.73 -1.13 | 0.12 -0.06 -0.06 | 0.46 0.43 | -0.42 -0.44", "O2 | -0.76 0.65 -1.20 | 0.11 0.02 0.01 | 0.43 0.43 | -0.45 -0.44", "O3 | 1.50 -0.55 1.21 | 0.00 -0.11 -0.04 | 0.03 0.01 | -1.48 -1.49", "O4 | -1.48 -0.65 1.20 | -0.02 -0.01 -0.04 | 0.03 0.01 | -1.48 -1.49", "O5 | 0.04 -1.86 -0.99 | -0.04 -0.02 0.00 | 0.00 0.00 | -1.48 -1.48", "O6 | -0.27 2.00 0.93 | 0.27 -0.15 0.11 | 0.61 0.00 | -1.05 -1.50", "La1 | -0.02 -0.03 3.10 | 0.02 0.05 -0.11 | 0.01 0.00 | 2.20 2.20", "La2 | -2.53 -1.57 -1.06 | 0.00 -0.01 0.00 | 0.01 0.00 | 2.21 2.20", "La3 | -0.01 -2.99 1.05 | 0.01 -0.01 0.00 | 0.00 0.00 | 2.19 2.19", "La4 | 2.54 -1.58 -1.07 | -0.01 -0.01 0.01 | 0.00 0.00 | 2.20 2.20", "La5 | -2.70 1.51 1.14 | 0.09 0.01 0.00 | 0.00 0.00 | 2.20 2.19", "La6 | 2.74 1.52 1.14 | -0.13 -0.01 0.00 | 0.01 0.00 | 2.19 2.19", "La7 | 0.00 3.26 -1.13 | 0.01 -0.06 0.15 | 0.00 0.00 | 2.19 2.19", "O7 | 1.34 2.15 3.15 | 0.02 0.10 0.10 | 0.00 0.00 | -1.60 -1.59", "O8 | -4.11 -0.67 1.24 | -0.01 -0.01 0.00 | 0.00 0.00 | -1.59 -1.60", "O9 | 4.12 -0.69 1.23 | -0.01 0.01 0.01 | 0.00 0.00 | -1.59 -1.60", "O10 | -1.31 4.00 1.18 | -0.04 0.11 0.04 | 0.27 0.00 | -1.40 -1.59", "O11 | 5.34 1.67 0.91 | 0.02 0.01 -0.01 | 0.00 0.00 | -1.59 -1.59", "O12 | -0.01 4.75 -3.41 | 0.01 0.01 -0.01 | 0.00 0.00 | -1.59 -1.59", "La8 | 2.73 4.67 3.29 | -0.02 -0.02 0.01 | 0.00 0.00 | 2.20 2.19"]}, "curves_in_HSE06": {"columns": "x | Q in u½Å | the cell's energy in eV above its own minimum, of v_Al(+1) | of v_Al(0). Brackets mark a point that the curve leaves out, as one charge's electrons are changing their state there or before it, and a dash one that wasn't obtained.", "points": ["-1.44 | -5.45 | 2.622 | –", "-1.09 | -4.12 | 1.421 | –", "-0.74 | -2.80 | 0.621 | –", "-0.39 | -1.47 | 0.163 | (1.864)", "0.00 | 0.00 | 0.000 | 1.230", "0.25 | 0.95 | 0.059 | 0.701", "0.50 | 1.89 | 0.221 | 0.315", "0.75 | 2.84 | 0.447 | 0.080", "1.00 | 3.79 | (0.636) | 0.000", "1.33 | 5.04 | (0.824) | 0.150", "1.66 | 6.28 | – | 0.620", "1.97 | 7.46 | – | 1.429", "2.28 | 8.62 | – | 2.637"]}, "host_crystal": {"primitive_cell_Å": ["-2.6844 1.5498 4.3704", "-2.6844 -1.5498 -4.3704", "0.0000 -3.0997 4.3704"], "supercell_matrix": [[-1, 1, -1], [-1, 1, 3], [3, 1, -1]], "nearest_image_Å": 13.1, "means_over_directions_in_r²SCAN": {"optical_permittivity": 4.42, "static_permittivity": 27.1, "mean_longitudinal_optical_phonon_meV": 78}, "masses_of_one_band_and_valley_in_HSE06": {"electron": {"density_of_states": 0.57, "harmonic_mean": 0.56}, "hole": {"density_of_states": 2.6, "harmonic_mean": 1.6}}}, "notes_on_the_results": {"notes_with_values_in_HSE06_unless_they_name_another_method": ["The search for starts, in HSE06 or r²SCAN, met a state well under its own lowest v_Al(+1), at this charge or another, in which the host had rearranged further or another defect had formed. That state wasn't taken as a start.", "This v_Al(0) lies 0.03 eV above the lowest that was found at that charge. The level between the two charges' lowest states is at 0.72 eV from the valence band's edge.", "The search for starts, in HSE06 or r²SCAN, met a state a little under its own lowest v_Al(0), at this charge or another, in which the host had rearranged further or another defect had formed. That state wasn't taken as a start.", "In HSE06, DD-r²SCAN and HISS the carrier changes its orbital on the defect between the minima. The curves keep to one orbital, so barriers beyond that change are less sure."]}, "run_times": ["HSE06 relaxation and search for lower electronic states in our DFT code, 3 runs (159 atoms): 27 to 35 s each on one H100.", "HSE06 in our DFT code: both charges' relaxations, the points of both curves, and the searches for lower electronic states (159 atoms): 217 s on one H100.", "HSE06 relaxation of the perfect supercell, and band edges in the primitive cell, in our DFT code (160 atoms): 13 s on one H100.", "HSE06 electron–phonon couplings with the band edges in our DFT code (159 atoms): 202 s on one H100.", "DD-r²SCAN in our DFT code: both charges' relaxations, the points of both curves, and the searches for lower electronic states (159 atoms): 296 s on one H100.", "DD-r²SCAN relaxation of the perfect supercell, and band edges in the primitive cell, in our DFT code (160 atoms): 14 s on one H100.", "HISS in our DFT code: both charges' relaxations, the points of both curves, and the searches for lower electronic states (159 atoms): 349 s on one H100.", "HISS relaxation of the perfect supercell, and band edges in the primitive cell, in our DFT code (160 atoms): 25 s on one H100.", "r²SCAN in our DFT code: both charges' relaxations, the points of both curves, and the searches for lower electronic states (159 atoms): 1,153 s on 32 vCPUs (AMD EPYC 9755).", "r²SCAN relaxation of the perfect supercell, and band edges in the primitive cell, in our DFT code (160 atoms): 40 s on 32 vCPUs (Intel Xeon)."]}